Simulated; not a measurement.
{"material": "HfO2 with Er on 6.25% of the cation sites and compensating vacancies on 1.56% of the O sites, as a (111) film at 0% biaxial strain", "series": ["HfO2 with 2 X on cation sites and 1 anion vacancy, in a cell of 32 formula units, as a (111) film at 0% strain: the element X changes", "Fluorite oxides with 2 Er on cation sites and 1 anion vacancy, in a cell of 32 formula units, as a (111) film at 0% strain: the host changes", "HfO2 with 2 Er on cation sites and 1 anion vacancy, in a cell of 32 formula units, as a (111) film: the strain changes"], "method": "Plane-wave PAW DFT in our DFT code, with static nuclei, in a neutral periodic cell of 32 formula units, Hf30Er2O63. Structures were searched with the learned potential PET-MAD, which also proposed the steps, and relaxed on r²SCAN+rVV10's forces at the k-point (¼, ¼, ¼). Values in r²SCAN, PBEsol and LDA are each relaxed again in that functional, on its own lattice, and HSE06's are single points on the r²SCAN+rVV10 structures. Energies, gaps and charges are taken on four k-points that include Γ, after a search for lower electronic states, which also tries spin in the main method, and in the others if the gap is narrow. A gap is between the last filled and the first empty level there, a defect's included. The smooth cutoff is centred at 570 eV, or 510 eV in HSE06. The film is a bulk cell with no surfaces, whose plane is held at this strain from the same composition's stress-free polar phase (positive is tensile). It can stretch and shear out of that plane. The polar phase's long axis is a, its polar and spacer layers alternate along b, and its polar axis is c. Space groups are those of the pure oxides. The starting state was tested for a plateau by relaxing its atoms further, towards 0.001 eV/Å, and then its cell if they moved, and any fall of over 0.5 meV per formula unit was kept. The reversed states and any minimum on a route weren't tested so. The cations are in one fixed quasi-random arrangement. The 4f shell of Er is held in the core. Coordinations are Hoppe's effective ones, with their weighted bond lengths. The dopants' and vacancies' sites aren't searched again in the reversed state, so it can differ in energy. Uniform reversal is a climbing elastic band on which the rows of anions along c are held in step, as is the ions' net shift along a and b. The atoms are otherwise free. A barrier is its top over the starting state. That top wasn't tested for a second unstable direction, so a lower way may lie beside it. The polarisation is half the charge that a reversal moves along c, by Berry phases. Those phases, and the images' and the reversed state's energies, are at (¼, ¼, ¼). The steepest slope is the field along c at which the band's own path would run downhill throughout. Nothing is relaxed in a field, so it only estimates the intrinsic coercive field. Real films switch by nuclei and moving walls, at lower fields. The free path holds no atoms, and its barrier depends on the cell's size. It was searched with PET-MAD, on which its way between the saddles rests. The other methods have only the saddle that is highest in the main one.", "known_errors": ["The checks against measurements give mean differences, for r²SCAN+rVV10 unless another method is named. Our marks were set beforehand. A value's is in brackets, and changes between compositions or stresses have to be within 50% of their size, with 80% going the right way.", "The polarisation by the tetragonal route, against spontaneous ones inferred from Y-doped HfO2 films: 12% off on 3 values (mark 20%). This met our marks.", "That polarisation, against √3 times the remanent one of (111) HfO2 films with Ce, Y or Zr: 2.1 times as large on 5 values (mark 20%); the changes are 46% off; 2 of 2 go the right way. This missed our marks. A remanent value counts only the part of a film that is polar and switches.", "The steepest slope of a uniform reversal's energy against its polarisation, on the route where it's least, against the coercive fields along c of (111) HfO2 films with Ce, Y or Zr: 7.7 times as large on 5 values (mark 50%). This missed our marks. Films switch by nuclei and moving walls.", "Barriers have no measured values. Other dopants weren't checked, nor the effects of vacancies or strain.", "VASP's r²SCAN+rVV10 differs by 4% on 22 barriers (of 74 meV per formula unit on average).", "In undoped crystals, on 24 barriers (of 106 meV per formula unit on average), the differences from the RPA are 5% for r²SCAN+rVV10, 7% for r²SCAN, 5% for PBEsol, 9% for LDA and 12% for HSE06.", "The free path is searched twice, the second time harder, and the lower sound one is kept. ", "Our DFT code warns that the Berry phases' mesh is coarse, but 2×2×4 k-points changed 15 polarisations by 0.3% at most.", "Another quasi-random arrangement of the dopants changed 48 uniform barriers by 11% on average, and 37 meV per formula unit at most."], "starting_state": {"r²SCAN+rVV10": {"a_b_c_A": [5.239, 5.033, 5.077], "volume_per_cation_site_A3": 33.47, "by_element": {"Er": {"coordination": 6.4, "bond_A": 2.245, "bader_charge_e": 2.2}, "Hf": {"coordination": 6.7, "bond_A": 2.129, "bader_charge_e": 2.73}, "O": {"coordination": 3.4, "bond_A": 2.133, "bader_charge_e": -1.37}}, "mean_anion_shifts_from_fluorite_A": {"tetragonal_along_a": 0.342, "polar_along_c": 0.273, "antipolar_along_c": 0.272}, "mean_stress_in_the_plane_GPa": 0.2}, "gap_eV": {"r²SCAN+rVV10": 3.81, "HSE06": 4.93}}, "uniform_reversal": {"by the tetragonal structure": {"motion": "The threefold oxygens go back through their fluorite sites, and the same layers end polar.", "barrier_meV_per_formula_unit": {"r²SCAN+rVV10": 68.7, "r²SCAN": 69.0, "PBEsol": 63.8, "LDA": 60.8, "HSE06": 65.1}, "polarisation_uC_per_cm2": {"r²SCAN+rVV10": 49.4, "r²SCAN": 47.7, "PBEsol": 49.8, "LDA": 52.0}, "steepest_slope_as_a_field_there_and_back_MV_per_cm": {"r²SCAN+rVV10": [15.0, 13.8], "r²SCAN": [14.7, 13.4], "PBEsol": [14.3, 13.0], "LDA": [13.9, 13.8]}, "reversed_state's_energy_meV_per_formula_unit": {"r²SCAN+rVV10": 15.8, "r²SCAN": 15.5, "PBEsol": 14.2, "LDA": 14.2}, "r²SCAN+rVV10": {"band": "It began as a straight one by the undistorted tetragonal structure, since a band by way of the relaxed tetragonal minimum was higher.", "polarisation_normal_to_the_film_uC_per_cm2": 28.7, "anions'_mean_travel_against_the_cations_A": 0.539, "effective_charge_of_an_anion_over_that_travel_e": -1.94, "images": {"charge_switched_uC_per_cm2": [0.0, 6.0, 12.2, 19.2, 26.9, 34.4, 49.1, 60.3, 68.6, 78.7, 86.4, 92.7, 98.7], "energy_meV_per_formula_unit": [0.0, 7.4, 25.4, 45.8, 58.7, 61.9, 59.8, 65.2, 68.6, 60.1, 40.9, 23.5, 15.8], "largest_force_left_eV_per_A": 0.03}}, "top": {"r²SCAN+rVV10": {"a_b_c_A": [5.212, 5.062, 5.06], "angles_deg": [89.8, 90.5, 90.0], "volume_per_cation_site_A3": 33.37, "by_element": {"Er": {"coordination": 6.7, "bond_A": 2.252, "bader_charge_e": 2.21}, "Hf": {"coordination": 6.4, "bond_A": 2.128, "bader_charge_e": 2.73}, "O": {"coordination": 3.3, "bond_A": 2.134, "bader_charge_e": -1.37}}, "mean_anion_shifts_from_fluorite_A": {"tetragonal_along_a": 0.273, "polar_along_c": -0.093, "antipolar_along_c": -0.067}, "mean_stress_in_the_plane_GPa": -0.3}, "gap_eV": {"r²SCAN+rVV10": 4.29, "HSE06": 5.42}}}, "with the layers changing roles": {"motion": "The spacer layers turn polar as the polar ones turn into spacers. Halfway is the Pbcn structure, or the tetragonal one where the antipolar shift vanishes.", "barrier_meV_per_formula_unit": {"r²SCAN+rVV10": 65.8, "r²SCAN": 65.2, "PBEsol": 61.3, "LDA": 59.2, "HSE06": 62.1}, "polarisation_uC_per_cm2": {"r²SCAN+rVV10": 49.8, "r²SCAN": 47.4, "PBEsol": 49.5, "LDA": 51.8}, "steepest_slope_as_a_field_there_and_back_MV_per_cm": {"r²SCAN+rVV10": [14.8, 12.3], "r²SCAN": [14.5, 12.2], "PBEsol": [14.2, 11.6], "LDA": [14.1, 11.6]}, "reversed_state's_energy_meV_per_formula_unit": {"r²SCAN+rVV10": 15.1, "r²SCAN": 14.7, "PBEsol": 15.5, "LDA": 16.7}, "antipolar_shift_near_halfway_A": {"r²SCAN+rVV10": 0.03, "r²SCAN": 0.03, "PBEsol": 0.03, "LDA": 0.02}, "r²SCAN+rVV10": {"polarisation_normal_to_the_film_uC_per_cm2": 29.0, "anions'_mean_travel_against_the_cations_A": 0.543, "effective_charge_of_an_anion_over_that_travel_e": -1.95, "images": {"charge_switched_uC_per_cm2": [0.0, 0.4, 4.8, 9.0, 16.9, 25.6, 35.1, 51.6, 66.3, 77.9, 85.9, 92.9, 99.6], "energy_meV_per_formula_unit": [0.0, 0.1, 4.8, 15.5, 39.5, 57.0, 61.9, 61.1, 65.8, 56.7, 39.5, 22.2, 15.1], "largest_force_left_eV_per_A": 0.06}}, "top": {"r²SCAN+rVV10": {"a_b_c_A": [5.199, 5.069, 5.06], "angles_deg": [89.7, 90.6, 90.1], "volume_per_cation_site_A3": 33.34, "by_element": {"Er": {"coordination": 6.8, "bond_A": 2.261, "bader_charge_e": 2.21}, "Hf": {"coordination": 6.4, "bond_A": 2.126, "bader_charge_e": 2.73}, "O": {"coordination": 3.3, "bond_A": 2.132, "bader_charge_e": -1.37}}, "mean_anion_shifts_from_fluorite_A": {"tetragonal_along_a": 0.272, "polar_along_c": -0.08, "antipolar_along_c": 0.082}, "mean_stress_in_the_plane_GPa": -1.0}, "gap_eV": {"r²SCAN+rVV10": 4.29, "HSE06": 5.42}}}, "across the cation planes": {"motion": "The threefold oxygens go on through a plane of cations, by the Pbcm structure. That moves charge the opposite way to the other two routes.", "barrier_meV_per_formula_unit": {"r²SCAN+rVV10": 165.8, "r²SCAN": 177.1, "PBEsol": 165.9, "LDA": 164.9, "HSE06": 191.7}, "polarisation_uC_per_cm2": {"r²SCAN+rVV10": 67.3, "r²SCAN": 68.4, "PBEsol": 67.0, "LDA": 66.9}, "steepest_slope_as_a_field_there_and_back_MV_per_cm": {"r²SCAN+rVV10": [19.3, 18.1], "r²SCAN": [19.7, 19.2], "PBEsol": [19.5, 18.6], "LDA": [20.3, 19.1]}, "reversed_state's_energy_meV_per_formula_unit": {"r²SCAN+rVV10": 3.0, "r²SCAN": 3.0, "PBEsol": 2.8, "LDA": 2.6}, "r²SCAN+rVV10": {"polarisation_normal_to_the_film_uC_per_cm2": 39.1, "anions'_mean_travel_against_the_cations_A": 0.703, "effective_charge_of_an_anion_over_that_travel_e": -2.03, "images": {"charge_switched_uC_per_cm2": [0.0, 6.6, 16.2, 29.1, 45.8, 65.1, 86.3, 104.2, 118.2, 128.0, 134.6], "energy_meV_per_formula_unit": [0.0, 8.6, 42.7, 92.6, 143.1, 165.6, 144.1, 93.8, 41.3, 10.7, 3.0], "largest_force_left_eV_per_A": 0.04}}, "top": {"r²SCAN+rVV10": {"a_b_c_A": [5.284, 4.982, 5.003], "angles_deg": [91.4, 90.3, 90.1], "volume_per_cation_site_A3": 32.91, "by_element": {"Er": {"coordination": 6.2, "bond_A": 2.264, "bader_charge_e": 2.2}, "Hf": {"coordination": 6.1, "bond_A": 2.114, "bader_charge_e": 2.71}, "O": {"coordination": 3.1, "bond_A": 2.108, "bader_charge_e": -1.36}}, "mean_anion_shifts_from_fluorite_A": {"tetragonal_along_a": 0.354, "polar_along_c": 0.605, "antipolar_along_c": 0.604}, "mean_stress_in_the_plane_GPa": 1.3}, "gap_eV": {"r²SCAN+rVV10": 3.8, "HSE06": 4.84}}}}, "easiest_uniform_route": {"r²SCAN+rVV10": "with the layers changing roles", "r²SCAN": "with the layers changing roles", "PBEsol": "with the layers changing roles", "LDA": "with the layers changing roles or by the tetragonal structure (within 2 meV)", "HSE06": "with the layers changing roles"}, "lowest_free_path_found": {"search": "PET-MAD relaxed 14 paths, towards 3 reversed states. The one that was kept, by its r²SCAN+rVV10 top, began as the route across the cation planes, taken by single rows of oxygen. It has 10 high summits in PET-MAD, of which r²SCAN+rVV10 refined 2.", "barrier_meV_per_formula_unit": {"r²SCAN+rVV10": 51.9, "r²SCAN": 45.8, "PBEsol": 45.1, "LDA": 51.0, "HSE06": 44.3}, "PET-MAD": {"deepest_well_on_the_way_under_both_polar_states_meV_per_formula_unit": 5}, "r²SCAN+rVV10": {"barrier_eV_per_cell": 1.66, "barrier_over_the_lowest_uniform_one": 0.79, "rows_of_oxygen_at_the_top": {"under a fifth of the way": 5, "on their way": 3, "over four fifths of the way": 0}}, "top": {"r²SCAN+rVV10": {"a_b_c_A": [5.193, 5.073, 5.155], "angles_deg": [88.6, 89.6, 90.1], "volume_per_cation_site_A3": 33.94, "by_element": {"Er": {"coordination": 6.4, "bond_A": 2.265, "bader_charge_e": 2.21}, "Hf": {"coordination": 6.6, "bond_A": 2.127, "bader_charge_e": 2.72}, "O": {"coordination": 3.4, "bond_A": 2.131, "bader_charge_e": -1.37}}, "mean_anion_shifts_from_fluorite_A": {"tetragonal_along_a": 0.279, "polar_along_c": 0.476, "antipolar_along_c": 0.478}, "mean_stress_in_the_plane_GPa": 1.6}, "gap_eV": {"r²SCAN+rVV10": 4.42, "HSE06": 5.54}}}, "changes": {"from": "HfO2 with Er on 6.25% of the cation sites and compensating vacancies on 1.56% of the O sites, stress-free", "the barrier to uniform reversal by the tetragonal structure, in meV per formula unit": {"r²SCAN+rVV10": 2.1, "r²SCAN": 3.1, "PBEsol": 1.6, "LDA": 0.4, "HSE06": 3.8, "methods_agree_on_the_sign": "too close to tell"}, "the barrier to uniform reversal with the layers changing roles, in meV per formula unit": "Not compared, as the two cases' bands pass by different structures halfway.", "the barrier to uniform reversal across the cation planes, in meV per formula unit": {"r²SCAN+rVV10": 0.9, "r²SCAN": 0.2, "PBEsol": 0.3, "LDA": 1.9, "HSE06": -1.9, "methods_agree_on_the_sign": "too close to tell"}, "the barrier on the lowest free path found, in meV per formula unit": {"r²SCAN+rVV10": 0.2, "LDA": 1.0, "methods_agree_on_the_sign": "too close to tell"}, "the polarisation that reverses by the tetragonal structure, in μC/cm²": {"r²SCAN+rVV10": -0.1, "r²SCAN": 0.0, "PBEsol": 0.0, "LDA": 0.0, "methods_agree_on_the_sign": "too close to tell"}, "the polarisation that reverses across the cation planes, in μC/cm²": {"r²SCAN+rVV10": 0.1, "r²SCAN": 0.0, "PBEsol": 0.0, "LDA": 0.0, "methods_agree_on_the_sign": "too close to tell"}}, "r²SCAN+rVV10_structure_at_the_top_with_the_layers_changing_roles": {"cell_A": [[10.398, 0.074, -0.022], [-0.09, 10.138, -0.022], [-0.09, 0.074, 10.119]], "fractional_positions": {"Er": "0.9999 0.9953 0.0251; 0.2414 0.5037 0.2763", "Hf": "0.0070 0.9983 0.5227; 0.9926 0.2521 0.2756; 0.9964 0.2563 0.7735; 0.0035 0.5007 0.0218; 0.0094 0.4938 0.5223; 0.9904 0.7508 0.2735; 0.9969 0.7508 0.7705; 0.2411 0.9949 0.2810; 0.2434 0.9928 0.7732; 0.2368 0.2325 0.0065; 0.2619 0.2525 0.5225; 0.2433 0.5003 0.7771; 0.2532 0.7570 0.0306; 0.2614 0.7521 0.5248; 0.5006 0.0132 0.0251; 0.5098 0.9992 0.5284; 0.5054 0.2465 0.2791; 0.4930 0.2619 0.7807; 0.5080 0.5194 0.0113; 0.5055 0.5006 0.5222; 0.4977 0.7559 0.2757; 0.4909 0.7630 0.7777; 0.7443 0.9992 0.2720; 0.7483 0.9917 0.7741; 0.7573 0.2462 0.0151; 0.7587 0.2494 0.5240; 0.7381 0.5008 0.2702; 0.7487 0.4962 0.7693; 0.7576 0.7502 0.0152; 0.7591 0.7497 0.5215", "O": "0.1563 0.1110 0.1368; 0.0906 0.1108 0.3779; 0.1674 0.1122 0.6264; 0.1076 0.1248 0.8814; 0.1058 0.3621 0.1419; 0.1404 0.3619 0.4047; 0.1061 0.3712 0.6509; 0.1419 0.3724 0.8951; 0.1485 0.6142 0.1190; 0.0917 0.6177 0.3856; 0.1633 0.6169 0.6329; 0.0918 0.6099 0.8748; 0.1091 0.8589 0.1548; 0.1478 0.8696 0.4041; 0.1039 0.8717 0.6495; 0.1456 0.8643 0.8936; 0.3996 0.1702 0.1248; 0.3468 0.1349 0.3831; 0.4197 0.1419 0.6339; 0.3507 0.1303 0.8797; 0.3991 0.3805 0.3859; 0.3547 0.3864 0.6474; 0.3879 0.3824 0.9137; 0.3992 0.6319 0.1356; 0.3512 0.6439 0.3896; 0.4160 0.6391 0.6354; 0.3485 0.6371 0.8852; 0.3522 0.8922 0.1467; 0.3999 0.8857 0.3986; 0.3567 0.8843 0.6495; 0.3935 0.8859 0.9013; 0.6465 0.1335 0.1421; 0.5982 0.1103 0.3871; 0.6679 0.1068 0.6301; 0.6007 0.1312 0.8888; 0.5680 0.3923 0.1517; 0.6502 0.3638 0.3916; 0.6031 0.3632 0.6428; 0.6419 0.3824 0.8969; 0.6501 0.6311 0.1350; 0.5923 0.6131 0.3812; 0.6641 0.6059 0.6251; 0.6048 0.6334 0.8810; 0.5943 0.8886 0.1524; 0.6491 0.8655 0.3956; 0.6063 0.8641 0.6486; 0.6400 0.8833 0.9038; 0.8932 0.1405 0.1389; 0.8445 0.1331 0.3865; 0.9168 0.1386 0.6314; 0.8493 0.1279 0.8821; 0.8394 0.3848 0.1433; 0.8957 0.3822 0.3968; 0.8561 0.3797 0.6489; 0.8941 0.3720 0.8993; 0.9028 0.6349 0.1306; 0.8393 0.6357 0.3776; 0.9115 0.6348 0.6285; 0.8483 0.6232 0.8852; 0.8456 0.8760 0.1505; 0.8981 0.8799 0.3983; 0.8548 0.8817 0.6452; 0.8873 0.8666 0.8913"}}, "run_times": ["tighter r²SCAN+rVV10 relaxations of the phases in our DFT code, 6 runs (95 atoms): 71 to 138 s each on 8 vCPUs (AMD EPYC 9755, Intel Xeon).", "one route's r²SCAN+rVV10 relaxations and elastic bands in our DFT code, with starts and steps from PET-MAD, 4 runs (95 atoms): 809 to 1,878 s each on 8 vCPUs (AMD EPYC 9755).", "a search for paths with PET-MAD, and its r²SCAN+rVV10 saddles in our DFT code, 2 runs (95 atoms): 1,236 to 2,006 s each on 16 vCPUs (AMD EPYC 9755).", "r²SCAN+rVV10 single points in our DFT code, with a search for lower electronic states and Bader charges (95 atoms): 2,950 s on 8 vCPUs (AMD EPYC 9755).", "the phases, bands and saddle relaxed again in r²SCAN, in our DFT code, with steps from PET-MAD (95 atoms): 2,599 s on 8 vCPUs (AMD EPYC 9755).", "tighter r²SCAN relaxations of the phases in our DFT code (95 atoms): 440 s on 8 vCPUs (AMD EPYC 9755).", "r²SCAN single points in our DFT code, with a search for lower electronic states (95 atoms): 1,365 s on 8 vCPUs (AMD EPYC 9755).", "the phases, bands and saddle relaxed again in PBEsol, in our DFT code, with steps from PET-MAD (95 atoms): 2,206 s on 8 vCPUs (AMD EPYC 9755).", "tighter PBEsol relaxations of the phases in our DFT code (95 atoms): 342 s on 8 vCPUs (AMD EPYC 9755).", "PBEsol single points in our DFT code, with a search for lower electronic states (95 atoms): 670 s on 8 vCPUs (AMD EPYC 9755).", "the phases, bands and saddle relaxed again in LDA, in our DFT code, with steps from PET-MAD (95 atoms): 1,900 s on 8 vCPUs (AMD EPYC 9755).", "tighter LDA relaxations of the phases in our DFT code (95 atoms): 277 s on 8 vCPUs (AMD EPYC 9755).", "LDA single points in our DFT code, with a search for lower electronic states (95 atoms): 709 s on 8 vCPUs (AMD EPYC 9755).", "HSE06 single points in our DFT code, with a search for lower electronic states (95 atoms): 79 s on one H100.", "r²SCAN+rVV10 single points in our DFT code, with a search for lower electronic states and Berry phases (95 atoms): 3,023 s on 8 vCPUs (AMD EPYC 9755).", "r²SCAN single points in our DFT code, with a search for lower electronic states and Berry phases (95 atoms): 3,120 s on 8 vCPUs (AMD EPYC 9755).", "PBEsol single points in our DFT code, with a search for lower electronic states and Berry phases (95 atoms): 2,213 s on 8 vCPUs (AMD EPYC 9755).", "LDA single points in our DFT code, with a search for lower electronic states and Berry phases (95 atoms): 1,624 s on 8 vCPUs (AMD EPYC 9755)."]}